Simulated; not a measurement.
{"series": "Selective deposition: H₂ [hydrogen] on what each precursor leaves on β-Si₃N₄(0001) with 6.0 OH and 6.0 NH per nm²", "what_changes": "the precursor", "about": "These values are gathered from the members' own records, and the series may have further members that aren't given here. A pair of members is compared in the methods that have both. The methods disagree on it if two put it in opposite orders, each by more than any stated margin, and it's otherwise too close to tell if one is within that margin. Signs are counted likewise. A percentage is null where the mean size is within the margin. Agreement between methods doesn't show that they're right.", "quantities": [{"quantity": "the whole molecule's adsorption energy, in eV", "methods_and_checks": ["Plane-wave PAW DFT on slabs in the DFT code. Learned potentials proposed the structures, r²SCAN+rVV10 converged them, and any other method is a single point on those. Energies have no zero-point terms. The fastest of the searched reactions is taken for each member, by transition-state theory at 250 °C and 10 Pa, so its sort can change along the series. No rate can exceed the gas's collisions with a site. A star marks what is bound to the surface, and an amorphous face is one small patch, whose sites may not be typical. A product can fall back until its by-product leaves, or until a further step uses it up, which is assumed to take a second. An H atom that splits off an arriving molecule on a metal is assumed not to return. This method's transition states missed our check against measurements: r²SCAN+rVV10 put 18 of 19, mostly of small molecules on silicon and metals, lower against the gas than experiments do, and was off by 0.38 eV on average (76% of their mean size, or 3.7 decades in a rate at 250 °C), and rev-vdW-DF2 by 0.30 eV (59%). A second check judged r²SCAN+rVV10's mean errors by pass marks that we fixed beforehand. Its measurements are mostly of small molecules, and its desorptions mostly of weakly bound ones, near 200 K. The 55 free-energy barriers to desorption from metals were 22% off, mostly too high, which passes, but is no better than guessing one value for all (rev-vdW-DF2 was 30% off, mostly too low, and misses). Without Au and Ag r²SCAN+rVV10's error is 32%, which would miss. The 31 on bare oxides and graphite were 18% off, which passes (rev-vdW-DF2 was 29% off, and misses). The 20 prefactors of desorption were 1.5 decades off, mostly too high, which only just passes, but is no better than guessing one value for all. The 16 free-energy barriers to a first reaction on metals were 26% off, mostly too low, which misses (rev-vdW-DF2 was 26% off, mostly too low, and misses). The 14 free-energy barriers to a layer's decomposition on metals were 51% off, mostly too high, which misses, and is no better than guessing one value for all (rev-vdW-DF2 was 50% off, and misses). The worst was four times too high, in a perfect layer that left its fragments no free site, and 3 more layers gave no value. The 10 chances that a precursor reacts at a collision were 4.2 decades off, too high in 8, which misses, and is no better than guessing one value for all (rev-vdW-DF2 was 4.0 decades off, too high in 8, and misses). About half of those references are our estimates from the dose that saturates a face, whereas the calculation is for its best site. The 12 chances that H₂ or CH₄ reacts at a collision with a metal were 1.6 decades off, too high in 12, which passes (rev-vdW-DF2 was 1.0 decades off, too high in 10, and passes). The 43 full layers' densities were 27% off, which misses. On metals the outcome was right for 42 of 43 molecules that react on heating, and 18 of 27 that leave whole, which misses. Another 5 of its slowest cases hadn't ended. No rate was checked for a precursor of Mo, Ru or Hf, on a native oxide, or for any precursor on a layer. These are calculated steps on ideal slabs, and no forecast of whether or where a film grows, even where the methods agree. A rule that we built on such steps called 22 of 50 published cases of selective deposition rightly (44%), where always saying “no selectivity” gets 25."], "members": [{"member": "Mo(CO)₆ [hexacarbonylmolybdenum]", "note": "The fragment is taken as given. By r²SCAN+rVV10 at 250 °C and 10 Pa it forms at 10^-8.9 s⁻¹ for each site.", "r²SCAN+rVV10": -0.09, "rev-vdW-DF2": -0.08, "optB88-vdW": -0.11, "HSE06-D3(BJ)": -0.1, "ωB97M-V": -0.1}, {"member": "Mo(C₆H₆)₂ [bis(benzene)molybdenum]", "note": "The fragment is taken as given. By r²SCAN+rVV10 at 250 °C and 10 Pa it forms at 10^-9.2 s⁻¹ for each site, and falls back at 10^2.9 s⁻¹.", "r²SCAN+rVV10": -0.08, "rev-vdW-DF2": -0.08, "optB88-vdW": -0.11, "HSE06-D3(BJ)": -0.1}, {"member": "Mo(MeCp)(CO)₂(NO) [dicarbonyl(methylcyclopentadienyl)(nitrosyl)molybdenum]", "note": "D3's coefficients for Mo switch near these structures, by a step of about 0.11 eV for each such atom, so HSE06-D3(BJ)'s values are less sure. The fragment is taken as given. By r²SCAN+rVV10 at 250 °C and 10 Pa it forms at 10^-8.6 s⁻¹ for each site. That first reaction has doubts of its own.", "r²SCAN+rVV10": -0.26, "rev-vdW-DF2": -0.18, "optB88-vdW": -0.2, "HSE06-D3(BJ)": -0.26, "ωB97M-V": -0.33}, {"member": "Mo(NtBu)₂(NMe₂)₂ [bis(tert-butylimido)bis(dimethylamido)molybdenum]", "note": "D3's coefficients for Mo switch near these structures, by a step of about 0.11 eV for each such atom, so HSE06-D3(BJ)'s values are less sure. The fragment is taken as given. By r²SCAN+rVV10 at 250 °C and 10 Pa it forms at 10^3.8 s⁻¹ for each site. That first reaction has doubts of its own.", "r²SCAN+rVV10": -0.06, "rev-vdW-DF2": -0.11, "optB88-vdW": -0.1, "HSE06-D3(BJ)": -0.15, "ωB97M-V": -0.09}, {"member": "Mo(PhEt)₂ [bis(ethylbenzene)molybdenum]", "note": "The fragment is taken as given. By r²SCAN+rVV10 at 250 °C and 10 Pa it forms at 10^-8.2 s⁻¹ for each site, and falls back at 10^4.6 s⁻¹.", "r²SCAN+rVV10": -0.07, "rev-vdW-DF2": -0.08, "optB88-vdW": -0.1, "HSE06-D3(BJ)": -0.09, "ωB97M-V": -0.09}, {"member": "Mo(cht)(CO)₃ [tricarbonyl(cycloheptatriene)molybdenum]", "note": "D3's coefficients for Mo switch near these structures, by a step of about 0.10 eV for each such atom, so HSE06-D3(BJ)'s values are less sure. The fragment is taken as given. By r²SCAN+rVV10 at 250 °C and 10 Pa it forms at 10^-8.5 s⁻¹ for each site. That first reaction has doubts of its own.", "r²SCAN+rVV10": -0.07, "rev-vdW-DF2": -0.08, "optB88-vdW": -0.1, "HSE06-D3(BJ)": -0.09, "ωB97M-V": -0.09}, {"member": "MoCl₅ [molybdenum pentachloride]", "note": "The fragment is taken as given. By r²SCAN+rVV10 at 250 °C and 10 Pa it forms at 10^1.8 s⁻¹ for each site. That first reaction has doubts of its own.", "r²SCAN+rVV10": -0.03, "rev-vdW-DF2": -0.03, "optB88-vdW": -0.04, "HSE06-D3(BJ)": -0.05}, {"member": "MoCp₂H₂ [bis(cyclopentadienyl)dihydridomolybdenum]", "note": "The fragment is taken as given. By r²SCAN+rVV10 at 250 °C and 10 Pa it forms at 10^-8.7 s⁻¹ for each site.", "r²SCAN+rVV10": -0.07, "rev-vdW-DF2": -0.08, "optB88-vdW": -0.1, "HSE06-D3(BJ)": -0.09, "ωB97M-V": -0.09}, {"member": "MoO₂Br₂ [dibromodioxomolybdenum]", "note": "The fragment is taken as given. By r²SCAN+rVV10 at 250 °C and 10 Pa it forms at 10^-1.7 s⁻¹ for each site.", "r²SCAN+rVV10": -0.08, "rev-vdW-DF2": -0.06, "optB88-vdW": -0.09, "HSE06-D3(BJ)": -0.1, "ωB97M-V": -0.1}, {"member": "Ru(EtCp)(NC₄H₄) [(ethylcyclopentadienyl)(pyrrolyl)ruthenium]", "note": "The fragment is taken as given. By r²SCAN+rVV10 at 250 °C and 10 Pa it forms at 10^-5.4 s⁻¹ for each site.", "r²SCAN+rVV10": -0.62, "rev-vdW-DF2": -0.53, "optB88-vdW": -0.52, "HSE06-D3(BJ)": -0.64, "ωB97M-V": -0.59}, {"member": "Ru(EtCp)(dmpd) [(2,4-dimethylpentadienyl)(ethylcyclopentadienyl)ruthenium]", "note": "The fragment is taken as given. By r²SCAN+rVV10 at 250 °C and 10 Pa it forms at 10^-6.3 s⁻¹ for each site. That first reaction has doubts of its own.", "r²SCAN+rVV10": -0.45, "rev-vdW-DF2": -0.35, "optB88-vdW": -0.34, "HSE06-D3(BJ)": -0.42, "ωB97M-V": -0.44}, {"member": "Ru(EtCp)₂ [bis(ethylcyclopentadienyl)ruthenium]", "note": "The face has rearranged under the bound molecule, in that 1 of its Ru–N bonds parted. The binding includes that, and no barrier to it was searched for. The fragment is taken as given. By r²SCAN+rVV10 at 250 °C and 10 Pa it forms at 10^-14.3 s⁻¹ for each site. That first reaction has doubts of its own.", "r²SCAN+rVV10": -0.45, "rev-vdW-DF2": -0.41, "optB88-vdW": -0.42, "HSE06-D3(BJ)": -0.47, "ωB97M-V": -0.41}, {"member": "Ru(acac)₂(CO)₂ [bis(acetylacetonato)dicarbonylruthenium]", "note": "The fragment is taken as given. By r²SCAN+rVV10 at 250 °C and 10 Pa it forms at 10^-6.0 s⁻¹ for each site. That first reaction has doubts of its own.", "r²SCAN+rVV10": -0.39, "rev-vdW-DF2": -0.33, "optB88-vdW": -0.33, "HSE06-D3(BJ)": -0.5, "ωB97M-V": -0.4}, {"member": "Ru(chd)(CO)₃ [tricarbonyl(1,3-cyclohexadiene)ruthenium]", "note": "The fragment is taken as given. By r²SCAN+rVV10 at 250 °C and 10 Pa it forms at 10^-9.7 s⁻¹ for each site.", "r²SCAN+rVV10": -0.08, "rev-vdW-DF2": -0.07, "optB88-vdW": -0.1, "HSE06-D3(BJ)": -0.09, "ωB97M-V": -0.09}, {"member": "Ru(cymene)(chd) [(1,3-cyclohexadiene)(p-cymene)ruthenium]", "note": "The fragment is taken as given. By r²SCAN+rVV10 at 250 °C and 10 Pa it forms at 10^-8.8 s⁻¹ for each site, and falls back at 10^4.8 s⁻¹.", "r²SCAN+rVV10": -0.09, "rev-vdW-DF2": -0.09, "optB88-vdW": -0.13, "HSE06-D3(BJ)": -0.11, "ωB97M-V": -0.11}, {"member": "Ru(dmbd)(CO)₃ [tricarbonyl(2,3-dimethylbutadiene)ruthenium]", "note": "The fragment is taken as given. By r²SCAN+rVV10 at 250 °C and 10 Pa it forms at 10^-9.9 s⁻¹ for each site.", "r²SCAN+rVV10": -0.08, "rev-vdW-DF2": -0.08, "optB88-vdW": -0.11, "HSE06-D3(BJ)": -0.1, "ωB97M-V": -0.09}, {"member": "Ru(dmpd)₂ [bis(2,4-dimethylpentadienyl)ruthenium]", "note": "The fragment is taken as given. By r²SCAN+rVV10 at 250 °C and 10 Pa it forms at 10^-3.5 s⁻¹ for each site. That first reaction has doubts of its own.", "r²SCAN+rVV10": -0.3, "rev-vdW-DF2": -0.2, "optB88-vdW": -0.18, "HSE06-D3(BJ)": -0.28, "ωB97M-V": -0.26}, {"member": "Ru(tmm)(CO)₃ [tricarbonyl(trimethylenemethane)ruthenium]", "note": "D3's coefficients for Ru switch near these structures, by a step of about 0.10 eV for each such atom, so HSE06-D3(BJ)'s values are less sure. The fragment is taken as given. By r²SCAN+rVV10 at 250 °C and 10 Pa it forms at 10^-8.6 s⁻¹ for each site, and falls back at 10^-2.4 s⁻¹.", "r²SCAN+rVV10": -0.08, "rev-vdW-DF2": -0.08, "optB88-vdW": -0.1, "HSE06-D3(BJ)": -0.09, "ωB97M-V": -0.09}, {"member": "RuCpEt(CO)₂ [dicarbonyl(cyclopentadienyl)(ethyl)ruthenium]", "note": "D3's coefficients for Ru switch near these structures, by a step of about 0.10 eV for each such atom, so HSE06-D3(BJ)'s values are less sure. The fragment is taken as given. By r²SCAN+rVV10 at 250 °C and 10 Pa it forms at 10^-7.2 s⁻¹ for each site.", "r²SCAN+rVV10": -0.08, "rev-vdW-DF2": -0.08, "optB88-vdW": -0.11, "HSE06-D3(BJ)": -0.1, "ωB97M-V": -0.1}, {"member": "RuCp₂ [bis(cyclopentadienyl)ruthenium]", "note": "The fragment is taken as given. By r²SCAN+rVV10 at 250 °C and 10 Pa it forms at 10^-14.7 s⁻¹ for each site.", "r²SCAN+rVV10": -0.58, "rev-vdW-DF2": -0.5, "optB88-vdW": -0.45, "HSE06-D3(BJ)": -0.64, "ωB97M-V": -0.57}]}, {"quantity": "the energy of the fastest reaction's top, from the reactants, in eV", "methods_and_checks": ["Plane-wave PAW DFT on slabs in the DFT code. Learned potentials proposed the structures, r²SCAN+rVV10 converged them, and any other method is a single point on those. Energies have no zero-point terms. The fastest of the searched reactions is taken for each member, by transition-state theory at 250 °C and 10 Pa, so its sort can change along the series. No rate can exceed the gas's collisions with a site. A star marks what is bound to the surface, and an amorphous face is one small patch, whose sites may not be typical. A product can fall back until its by-product leaves, or until a further step uses it up, which is assumed to take a second. An H atom that splits off an arriving molecule on a metal is assumed not to return. This method's transition states missed our check against measurements: r²SCAN+rVV10 put 18 of 19, mostly of small molecules on silicon and metals, lower against the gas than experiments do, and was off by 0.38 eV on average (76% of their mean size, or 3.7 decades in a rate at 250 °C), and rev-vdW-DF2 by 0.30 eV (59%). A second check judged r²SCAN+rVV10's mean errors by pass marks that we fixed beforehand. Its measurements are mostly of small molecules, and its desorptions mostly of weakly bound ones, near 200 K. The 55 free-energy barriers to desorption from metals were 22% off, mostly too high, which passes, but is no better than guessing one value for all (rev-vdW-DF2 was 30% off, mostly too low, and misses). Without Au and Ag r²SCAN+rVV10's error is 32%, which would miss. The 31 on bare oxides and graphite were 18% off, which passes (rev-vdW-DF2 was 29% off, and misses). The 20 prefactors of desorption were 1.5 decades off, mostly too high, which only just passes, but is no better than guessing one value for all. The 16 free-energy barriers to a first reaction on metals were 26% off, mostly too low, which misses (rev-vdW-DF2 was 26% off, mostly too low, and misses). The 14 free-energy barriers to a layer's decomposition on metals were 51% off, mostly too high, which misses, and is no better than guessing one value for all (rev-vdW-DF2 was 50% off, and misses). The worst was four times too high, in a perfect layer that left its fragments no free site, and 3 more layers gave no value. The 10 chances that a precursor reacts at a collision were 4.2 decades off, too high in 8, which misses, and is no better than guessing one value for all (rev-vdW-DF2 was 4.0 decades off, too high in 8, and misses). About half of those references are our estimates from the dose that saturates a face, whereas the calculation is for its best site. The 12 chances that H₂ or CH₄ reacts at a collision with a metal were 1.6 decades off, too high in 12, which passes (rev-vdW-DF2 was 1.0 decades off, too high in 10, and passes). The 43 full layers' densities were 27% off, which misses. On metals the outcome was right for 42 of 43 molecules that react on heating, and 18 of 27 that leave whole, which misses. Another 5 of its slowest cases hadn't ended. No rate was checked for a precursor of Mo, Ru or Hf, on a native oxide, or for any precursor on a layer. These are calculated steps on ideal slabs, and no forecast of whether or where a film grows, even where the methods agree. A rule that we built on such steps called 22 of 50 published cases of selective deposition rightly (44%), where always saying “no selectivity” gets 25."], "members": [{"member": "Mo(CO)₆ [hexacarbonylmolybdenum]", "note": "Mo(CO)₅* + H₂ → Mo(CO)₅(H₂), which leaves the face. Its saddle is very loose, or another motion's. The fragment is taken as given. By r²SCAN+rVV10 at 250 °C and 10 Pa it forms at 10^-8.9 s⁻¹ for each site.", "r²SCAN+rVV10": 0.55, "rev-vdW-DF2": 0.55, "optB88-vdW": 0.54, "HSE06-D3(BJ)": 0.55, "ωB97M-V": 0.49}, {"member": "Mo(C₆H₆)₂ [bis(benzene)molybdenum]", "note": "Mo(C₆H₆)(C₆H₆·H)* + H₂ → Mo(C₆H₆·H)(H₂)* + C₆H₆, with the co-reactant's H–H bond parted. Its saddle is very loose, or another motion's. The fragment is taken as given. By r²SCAN+rVV10 at 250 °C and 10 Pa it forms at 10^-9.2 s⁻¹ for each site, and falls back at 10^2.9 s⁻¹.", "r²SCAN+rVV10": 0.83, "rev-vdW-DF2": 0.93, "optB88-vdW": 0.8, "HSE06-D3(BJ)": 0.74}, {"member": "Mo(MeCp)(CO)₂(NO) [dicarbonyl(methylcyclopentadienyl)(nitrosyl)molybdenum]", "note": "Mo(CO)₂(NO)* + H₂ → Mo(CO)(NO)(H₂)* + CO. A stretch of its way has no located saddle, and a higher one may lie there. Its saddle is very loose, or another motion's. D3's coefficients for Mo switch near these structures, by a step of about 0.11 eV for each such atom, so HSE06-D3(BJ)'s values are less sure. The fragment is taken as given. By r²SCAN+rVV10 at 250 °C and 10 Pa it forms at 10^-8.6 s⁻¹ for each site. That first reaction has doubts of its own.", "r²SCAN+rVV10": 1.1, "rev-vdW-DF2": 1.16, "optB88-vdW": 1.13, "HSE06-D3(BJ)": 0.94, "ωB97M-V": 0.69}, {"member": "Mo(NtBu)₂(NMe₂)₂ [bis(tert-butylimido)bis(dimethylamido)molybdenum]", "note": "Mo(NtBu)₂(NMe₂)* + H₂ → MoH(NtBu)₂* + HNMe₂. D3's coefficients for Mo switch near these structures, by a step of about 0.11 eV for each such atom, so HSE06-D3(BJ)'s values are less sure. The fragment is taken as given. By r²SCAN+rVV10 at 250 °C and 10 Pa it forms at 10^3.8 s⁻¹ for each site. That first reaction has doubts of its own.", "r²SCAN+rVV10": 1.35, "rev-vdW-DF2": 1.4, "optB88-vdW": 1.44, "HSE06-D3(BJ)": 1.36, "ωB97M-V": 1.48}, {"member": "Mo(PhEt)₂ [bis(ethylbenzene)molybdenum]", "note": "Mo(PhEt)(PhEt·H)* + H₂ → MoH(PhEt)* + PhEt·H₂. Another proposed path, which might be lower, came to nothing in DFT. Bonds changed as its surface was relaxed, so that may differ from its description. The fragment is taken as given. By r²SCAN+rVV10 at 250 °C and 10 Pa it forms at 10^-8.2 s⁻¹ for each site, and falls back at 10^4.6 s⁻¹.", "r²SCAN+rVV10": 0.98, "rev-vdW-DF2": 1.03, "optB88-vdW": 0.95, "HSE06-D3(BJ)": 0.98, "ωB97M-V": 1.29}, {"member": "Mo(cht)(CO)₃ [tricarbonyl(cycloheptatriene)molybdenum]", "note": "Mo(cht)(CO)₂* + H₂ → Mo(cht)(CO)₂(H₂), which leaves the face. In r²SCAN+rVV10 its products lie 0.21 eV above that top, which can matter more to its rate. D3's coefficients for Mo switch near these structures, by a step of about 0.10 eV for each such atom, so HSE06-D3(BJ)'s values are less sure. The fragment is taken as given. By r²SCAN+rVV10 at 250 °C and 10 Pa it forms at 10^-8.5 s⁻¹ for each site. That first reaction has doubts of its own.", "r²SCAN+rVV10": 0.57, "rev-vdW-DF2": 0.58, "optB88-vdW": 0.57, "HSE06-D3(BJ)": 0.56, "ωB97M-V": 0.55}, {"member": "MoCl₅ [molybdenum pentachloride]", "note": "MoCl₄* + H₂ → MoHCl₃* + HCl. The fragment is taken as given. By r²SCAN+rVV10 at 250 °C and 10 Pa it forms at 10^1.8 s⁻¹ for each site. That first reaction has doubts of its own.", "r²SCAN+rVV10": 0.95, "rev-vdW-DF2": 1.0, "optB88-vdW": 1.05, "HSE06-D3(BJ)": 0.91}, {"member": "MoCp₂H₂ [bis(cyclopentadienyl)dihydridomolybdenum]", "note": "MoH(C₅H₅)₂* + H₂ → MoH₂(C₅H₅)₂* + H*, with that H on an atom that held the fragment, and then MoC₁₀H₁₂ leaves to the gas. Its by-product was taken away and the rest relaxed. A short scan of any bond that held it met nothing harder than the reaction itself, but no saddle was searched for, so the rate is an upper limit. The fragment is taken as given. By r²SCAN+rVV10 at 250 °C and 10 Pa it forms at 10^-8.7 s⁻¹ for each site.", "r²SCAN+rVV10": 1.34, "rev-vdW-DF2": 1.23, "optB88-vdW": 1.27, "HSE06-D3(BJ)": 1.31, "ωB97M-V": 1.45}, {"member": "MoO₂Br₂ [dibromodioxomolybdenum]", "note": "MoO₂Br* + H₂ → MoHO₂* + HBr. The fragment is taken as given. By r²SCAN+rVV10 at 250 °C and 10 Pa it forms at 10^-1.7 s⁻¹ for each site.", "r²SCAN+rVV10": 1.32, "rev-vdW-DF2": 1.39, "optB88-vdW": 1.42, "HSE06-D3(BJ)": 1.28, "ωB97M-V": 1.41}, {"member": "Ru(EtCp)(NC₄H₄) [(ethylcyclopentadienyl)(pyrrolyl)ruthenium]", "note": "Ru(EtCp)* + H₂ → RuH(EtCp)* + H*, with that H on an atom that held the fragment. The fragment is taken as given. By r²SCAN+rVV10 at 250 °C and 10 Pa it forms at 10^-5.4 s⁻¹ for each site.", "r²SCAN+rVV10": 0.42, "rev-vdW-DF2": 0.55, "optB88-vdW": 0.6, "HSE06-D3(BJ)": 0.45, "ωB97M-V": 0.51}, {"member": "Ru(EtCp)(dmpd) [(2,4-dimethylpentadienyl)(ethylcyclopentadienyl)ruthenium]", "note": "Ru(EtCp)* + H₂ → RuH(EtCp)* + H*, with that H on an atom that held the fragment. The fragment is taken as given. By r²SCAN+rVV10 at 250 °C and 10 Pa it forms at 10^-6.3 s⁻¹ for each site. That first reaction has doubts of its own.", "r²SCAN+rVV10": 0.57, "rev-vdW-DF2": 0.66, "optB88-vdW": 0.7, "HSE06-D3(BJ)": 0.6, "ωB97M-V": 0.64}, {"member": "Ru(EtCp)₂ [bis(ethylcyclopentadienyl)ruthenium]", "note": "Ru(EtCp)* + H₂ → RuH(EtCp)* + H*, with that H on an atom that held the fragment. The face has rearranged under the bound molecule, in that 1 of its Ru–N bonds parted. The binding includes that, and no barrier to it was searched for. The fragment is taken as given. By r²SCAN+rVV10 at 250 °C and 10 Pa it forms at 10^-14.3 s⁻¹ for each site. That first reaction has doubts of its own.", "r²SCAN+rVV10": 0.54, "rev-vdW-DF2": 0.62, "optB88-vdW": 0.64, "HSE06-D3(BJ)": 0.54, "ωB97M-V": 0.61}, {"member": "Ru(acac)₂(CO)₂ [bis(acetylacetonato)dicarbonylruthenium]", "note": "Ru(acac)(CO)₂* + H₂ → RuH(CO)₂* + Hacac. In r²SCAN+rVV10 its products lie 0.34 eV above that top, which can matter more to its rate. The fragment is taken as given. By r²SCAN+rVV10 at 250 °C and 10 Pa it forms at 10^-6.0 s⁻¹ for each site. That first reaction has doubts of its own.", "r²SCAN+rVV10": 0.42, "rev-vdW-DF2": 0.42, "optB88-vdW": 0.47, "HSE06-D3(BJ)": 0.27, "ωB97M-V": 0.52}, {"member": "Ru(chd)(CO)₃ [tricarbonyl(1,3-cyclohexadiene)ruthenium]", "note": "Ru(chd)(CO)₂* + H₂ → Ru(chd)(CO)₂(H₂), which leaves the face. The fragment is taken as given. By r²SCAN+rVV10 at 250 °C and 10 Pa it forms at 10^-9.7 s⁻¹ for each site.", "r²SCAN+rVV10": 0.34, "rev-vdW-DF2": 0.35, "optB88-vdW": 0.33, "HSE06-D3(BJ)": 0.33, "ωB97M-V": 0.33}, {"member": "Ru(cymene)(chd) [(1,3-cyclohexadiene)(p-cymene)ruthenium]", "note": "Ru(cymene)(chd·H)* + H₂ → RuH(cymene)* + chd·H₂. Its saddle is very loose, or another motion's. The fragment is taken as given. By r²SCAN+rVV10 at 250 °C and 10 Pa it forms at 10^-8.8 s⁻¹ for each site, and falls back at 10^4.8 s⁻¹.", "r²SCAN+rVV10": 0.57, "rev-vdW-DF2": 0.6, "optB88-vdW": 0.53, "HSE06-D3(BJ)": 0.45, "ωB97M-V": 0.55}, {"member": "Ru(dmbd)(CO)₃ [tricarbonyl(2,3-dimethylbutadiene)ruthenium]", "note": "Ru(dmbd)(CO)₂* + H₂ → Ru(dmbd)(CO)₂(H₂), which leaves the face. Its saddle is very loose, or another motion's. The fragment is taken as given. By r²SCAN+rVV10 at 250 °C and 10 Pa it forms at 10^-9.9 s⁻¹ for each site.", "r²SCAN+rVV10": 0.4, "rev-vdW-DF2": 0.37, "optB88-vdW": 0.37, "HSE06-D3(BJ)": 0.36, "ωB97M-V": 0.38}, {"member": "Ru(dmpd)₂ [bis(2,4-dimethylpentadienyl)ruthenium]", "note": "Ru(dmpd)* + H₂ → RuH* + Hdmpd. The total spin changes on its way, and that crossing wasn't calculated. The bound molecule, or a like form of it, lies on its path, past a saddle at +0.13 eV in r²SCAN+rVV10. That saddle counts in the rate from the gas and in desorption, though another way in might be lower. The top that is given is the highest after it, and its vibrations are estimated. In r²SCAN+rVV10 its products lie 2.69 eV above that top, which can matter more to its rate. The fragment is taken as given. By r²SCAN+rVV10 at 250 °C and 10 Pa it forms at 10^-3.5 s⁻¹ for each site. That first reaction has doubts of its own.", "r²SCAN+rVV10": -0.01, "rev-vdW-DF2": 0.05, "optB88-vdW": 0.1, "HSE06-D3(BJ)": 0.0, "ωB97M-V": 0.13}, {"member": "Ru(tmm)(CO)₃ [tricarbonyl(trimethylenemethane)ruthenium]", "note": "Ru(CO)₃(tmm·H)* + H₂ → Ru(CO)₂(tmm·H)(H₂)* + CO. Another proposed path, which might be lower, came to nothing in DFT. D3's coefficients for Ru switch near these structures, by a step of about 0.10 eV for each such atom, so HSE06-D3(BJ)'s values are less sure. The fragment is taken as given. By r²SCAN+rVV10 at 250 °C and 10 Pa it forms at 10^-8.6 s⁻¹ for each site, and falls back at 10^-2.4 s⁻¹.", "rev-vdW-DF2": 1.09, "optB88-vdW": 0.99, "HSE06-D3(BJ)": 0.97, "ωB97M-V": 0.86}, {"member": "RuCpEt(CO)₂ [dicarbonyl(cyclopentadienyl)(ethyl)ruthenium]", "note": "Ru(C₅H₅)(CO)₂* + H₂ → RuH(C₅H₅)(CO)₂* + H*, with that H on an atom that held the fragment. At its path's end the fragment's metal has lost its last bond to the face, which the equation doesn't show. D3's coefficients for Ru switch near these structures, by a step of about 0.10 eV for each such atom, so HSE06-D3(BJ)'s values are less sure. The fragment is taken as given. By r²SCAN+rVV10 at 250 °C and 10 Pa it forms at 10^-7.2 s⁻¹ for each site.", "r²SCAN+rVV10": 1.37, "rev-vdW-DF2": 1.34, "optB88-vdW": 1.33, "HSE06-D3(BJ)": 1.39, "ωB97M-V": 1.36}, {"member": "RuCp₂ [bis(cyclopentadienyl)ruthenium]", "note": "Ru(C₅H₅)* + H₂ → RuH(C₅H₅)* + H*, with that H on an atom that held the fragment. Its saddle is DFT's version of a proposed path's top, and wasn't joined to the reactants and the product, so a higher one may lie on the way. The fragment is taken as given. By r²SCAN+rVV10 at 250 °C and 10 Pa it forms at 10^-14.7 s⁻¹ for each site.", "r²SCAN+rVV10": 0.42, "rev-vdW-DF2": 0.55, "optB88-vdW": 0.61, "HSE06-D3(BJ)": 0.39, "ωB97M-V": 0.43}]}, {"quantity": "the fastest reaction's barrier from the bound molecule, in eV", "methods_and_checks": ["Plane-wave PAW DFT on slabs in the DFT code. Learned potentials proposed the structures, r²SCAN+rVV10 converged them, and any other method is a single point on those. Energies have no zero-point terms. The fastest of the searched reactions is taken for each member, by transition-state theory at 250 °C and 10 Pa, so its sort can change along the series. No rate can exceed the gas's collisions with a site. A star marks what is bound to the surface, and an amorphous face is one small patch, whose sites may not be typical. A product can fall back until its by-product leaves, or until a further step uses it up, which is assumed to take a second. An H atom that splits off an arriving molecule on a metal is assumed not to return. This method's transition states missed our check against measurements: r²SCAN+rVV10 put 18 of 19, mostly of small molecules on silicon and metals, lower against the gas than experiments do, and was off by 0.38 eV on average (76% of their mean size, or 3.7 decades in a rate at 250 °C), and rev-vdW-DF2 by 0.30 eV (59%). A second check judged r²SCAN+rVV10's mean errors by pass marks that we fixed beforehand. Its measurements are mostly of small molecules, and its desorptions mostly of weakly bound ones, near 200 K. The 55 free-energy barriers to desorption from metals were 22% off, mostly too high, which passes, but is no better than guessing one value for all (rev-vdW-DF2 was 30% off, mostly too low, and misses). Without Au and Ag r²SCAN+rVV10's error is 32%, which would miss. The 31 on bare oxides and graphite were 18% off, which passes (rev-vdW-DF2 was 29% off, and misses). The 20 prefactors of desorption were 1.5 decades off, mostly too high, which only just passes, but is no better than guessing one value for all. The 16 free-energy barriers to a first reaction on metals were 26% off, mostly too low, which misses (rev-vdW-DF2 was 26% off, mostly too low, and misses). The 14 free-energy barriers to a layer's decomposition on metals were 51% off, mostly too high, which misses, and is no better than guessing one value for all (rev-vdW-DF2 was 50% off, and misses). The worst was four times too high, in a perfect layer that left its fragments no free site, and 3 more layers gave no value. The 10 chances that a precursor reacts at a collision were 4.2 decades off, too high in 8, which misses, and is no better than guessing one value for all (rev-vdW-DF2 was 4.0 decades off, too high in 8, and misses). About half of those references are our estimates from the dose that saturates a face, whereas the calculation is for its best site. The 12 chances that H₂ or CH₄ reacts at a collision with a metal were 1.6 decades off, too high in 12, which passes (rev-vdW-DF2 was 1.0 decades off, too high in 10, and passes). The 43 full layers' densities were 27% off, which misses. On metals the outcome was right for 42 of 43 molecules that react on heating, and 18 of 27 that leave whole, which misses. Another 5 of its slowest cases hadn't ended. No rate was checked for a precursor of Mo, Ru or Hf, on a native oxide, or for any precursor on a layer. These are calculated steps on ideal slabs, and no forecast of whether or where a film grows, even where the methods agree. A rule that we built on such steps called 22 of 50 published cases of selective deposition rightly (44%), where always saying “no selectivity” gets 25."], "members": [{"member": "Mo(CO)₆ [hexacarbonylmolybdenum]", "note": "Mo(CO)₅* + H₂ → Mo(CO)₅(H₂), which leaves the face. Its saddle is very loose, or another motion's. The fragment is taken as given. By r²SCAN+rVV10 at 250 °C and 10 Pa it forms at 10^-8.9 s⁻¹ for each site.", "r²SCAN+rVV10": 0.64, "rev-vdW-DF2": 0.63, "ωB97M-V": 0.59}, {"member": "Mo(C₆H₆)₂ [bis(benzene)molybdenum]", "note": "Mo(C₆H₆)(C₆H₆·H)* + H₂ → Mo(C₆H₆·H)(H₂)* + C₆H₆, with the co-reactant's H–H bond parted. Its saddle is very loose, or another motion's. The fragment is taken as given. By r²SCAN+rVV10 at 250 °C and 10 Pa it forms at 10^-9.2 s⁻¹ for each site, and falls back at 10^2.9 s⁻¹.", "r²SCAN+rVV10": 0.91, "rev-vdW-DF2": 1.02, "optB88-vdW": 0.91, "HSE06-D3(BJ)": 0.83}, {"member": "Mo(MeCp)(CO)₂(NO) [dicarbonyl(methylcyclopentadienyl)(nitrosyl)molybdenum]", "note": "Mo(CO)₂(NO)* + H₂ → Mo(CO)(NO)(H₂)* + CO. A stretch of its way has no located saddle, and a higher one may lie there. Its saddle is very loose, or another motion's. D3's coefficients for Mo switch near these structures, by a step of about 0.11 eV for each such atom, so HSE06-D3(BJ)'s values are less sure. The fragment is taken as given. By r²SCAN+rVV10 at 250 °C and 10 Pa it forms at 10^-8.6 s⁻¹ for each site. That first reaction has doubts of its own.", "r²SCAN+rVV10": 1.36, "rev-vdW-DF2": 1.34, "optB88-vdW": 1.33, "HSE06-D3(BJ)": 1.21, "ωB97M-V": 1.02}, {"member": "Mo(NtBu)₂(NMe₂)₂ [bis(tert-butylimido)bis(dimethylamido)molybdenum]", "note": "Mo(NtBu)₂(NMe₂)* + H₂ → MoH(NtBu)₂* + HNMe₂. D3's coefficients for Mo switch near these structures, by a step of about 0.11 eV for each such atom, so HSE06-D3(BJ)'s values are less sure. The fragment is taken as given. By r²SCAN+rVV10 at 250 °C and 10 Pa it forms at 10^3.8 s⁻¹ for each site. That first reaction has doubts of its own.", "r²SCAN+rVV10": 1.41, "rev-vdW-DF2": 1.51, "optB88-vdW": 1.55, "HSE06-D3(BJ)": 1.51, "ωB97M-V": 1.57}, {"member": "Mo(PhEt)₂ [bis(ethylbenzene)molybdenum]", "note": "Mo(PhEt)(PhEt·H)* + H₂ → MoH(PhEt)* + PhEt·H₂. Another proposed path, which might be lower, came to nothing in DFT. Bonds changed as its surface was relaxed, so that may differ from its description. The fragment is taken as given. By r²SCAN+rVV10 at 250 °C and 10 Pa it forms at 10^-8.2 s⁻¹ for each site, and falls back at 10^4.6 s⁻¹.", "r²SCAN+rVV10": 1.05, "optB88-vdW": 1.05, "HSE06-D3(BJ)": 1.07, "ωB97M-V": 1.38}, {"member": "Mo(cht)(CO)₃ [tricarbonyl(cycloheptatriene)molybdenum]", "note": "Mo(cht)(CO)₂* + H₂ → Mo(cht)(CO)₂(H₂), which leaves the face. In r²SCAN+rVV10 its products lie 0.21 eV above that top, which can matter more to its rate. D3's coefficients for Mo switch near these structures, by a step of about 0.10 eV for each such atom, so HSE06-D3(BJ)'s values are less sure. The fragment is taken as given. By r²SCAN+rVV10 at 250 °C and 10 Pa it forms at 10^-8.5 s⁻¹ for each site. That first reaction has doubts of its own.", "r²SCAN+rVV10": 0.64, "optB88-vdW": 0.67, "ωB97M-V": 0.64}, {"member": "MoCl₅ [molybdenum pentachloride]", "note": "MoCl₄* + H₂ → MoHCl₃* + HCl. The fragment is taken as given. By r²SCAN+rVV10 at 250 °C and 10 Pa it forms at 10^1.8 s⁻¹ for each site. That first reaction has doubts of its own.", "r²SCAN+rVV10": 0.97, "rev-vdW-DF2": 1.03, "optB88-vdW": 1.09, "HSE06-D3(BJ)": 0.96}, {"member": "MoCp₂H₂ [bis(cyclopentadienyl)dihydridomolybdenum]", "note": "MoH(C₅H₅)₂* + H₂ → MoH₂(C₅H₅)₂* + H*, with that H on an atom that held the fragment, and then MoC₁₀H₁₂ leaves to the gas. Its by-product was taken away and the rest relaxed. A short scan of any bond that held it met nothing harder than the reaction itself, but no saddle was searched for, so the rate is an upper limit. The fragment is taken as given. By r²SCAN+rVV10 at 250 °C and 10 Pa it forms at 10^-8.7 s⁻¹ for each site.", "r²SCAN+rVV10": 1.41, "rev-vdW-DF2": 1.31, "optB88-vdW": 1.38, "HSE06-D3(BJ)": 1.4, "ωB97M-V": 1.54}, {"member": "MoO₂Br₂ [dibromodioxomolybdenum]", "note": "MoO₂Br* + H₂ → MoHO₂* + HBr. The fragment is taken as given. By r²SCAN+rVV10 at 250 °C and 10 Pa it forms at 10^-1.7 s⁻¹ for each site.", "r²SCAN+rVV10": 1.4, "rev-vdW-DF2": 1.46, "optB88-vdW": 1.52, "HSE06-D3(BJ)": 1.38, "ωB97M-V": 1.51}, {"member": "Ru(EtCp)(NC₄H₄) [(ethylcyclopentadienyl)(pyrrolyl)ruthenium]", "note": "Ru(EtCp)* + H₂ → RuH(EtCp)* + H*, with that H on an atom that held the fragment. The fragment is taken as given. By r²SCAN+rVV10 at 250 °C and 10 Pa it forms at 10^-5.4 s⁻¹ for each site.", "r²SCAN+rVV10": 1.04, "rev-vdW-DF2": 1.08, "optB88-vdW": 1.12, "HSE06-D3(BJ)": 1.08, "ωB97M-V": 1.09}, {"member": "Ru(EtCp)(dmpd) [(2,4-dimethylpentadienyl)(ethylcyclopentadienyl)ruthenium]", "note": "Ru(EtCp)* + H₂ → RuH(EtCp)* + H*, with that H on an atom that held the fragment. The fragment is taken as given. By r²SCAN+rVV10 at 250 °C and 10 Pa it forms at 10^-6.3 s⁻¹ for each site. That first reaction has doubts of its own.", "r²SCAN+rVV10": 1.03, "rev-vdW-DF2": 1.01, "optB88-vdW": 1.04, "HSE06-D3(BJ)": 1.02, "ωB97M-V": 1.09}, {"member": "Ru(EtCp)₂ [bis(ethylcyclopentadienyl)ruthenium]", "note": "Ru(EtCp)* + H₂ → RuH(EtCp)* + H*, with that H on an atom that held the fragment. The face has rearranged under the bound molecule, in that 1 of its Ru–N bonds parted. The binding includes that, and no barrier to it was searched for. The fragment is taken as given. By r²SCAN+rVV10 at 250 °C and 10 Pa it forms at 10^-14.3 s⁻¹ for each site. That first reaction has doubts of its own.", "r²SCAN+rVV10": 0.98, "rev-vdW-DF2": 1.03, "optB88-vdW": 1.06, "HSE06-D3(BJ)": 1.02, "ωB97M-V": 1.02}, {"member": "Ru(acac)₂(CO)₂ [bis(acetylacetonato)dicarbonylruthenium]", "note": "Ru(acac)(CO)₂* + H₂ → RuH(CO)₂* + Hacac. In r²SCAN+rVV10 its products lie 0.34 eV above that top, which can matter more to its rate. The fragment is taken as given. By r²SCAN+rVV10 at 250 °C and 10 Pa it forms at 10^-6.0 s⁻¹ for each site. That first reaction has doubts of its own.", "r²SCAN+rVV10": 0.81, "rev-vdW-DF2": 0.75, "optB88-vdW": 0.8, "HSE06-D3(BJ)": 0.77, "ωB97M-V": 0.92}, {"member": "Ru(chd)(CO)₃ [tricarbonyl(1,3-cyclohexadiene)ruthenium]", "note": "Ru(chd)(CO)₂* + H₂ → Ru(chd)(CO)₂(H₂), which leaves the face. The fragment is taken as given. By r²SCAN+rVV10 at 250 °C and 10 Pa it forms at 10^-9.7 s⁻¹ for each site.", "r²SCAN+rVV10": 0.42, "rev-vdW-DF2": 0.42, "optB88-vdW": 0.43, "HSE06-D3(BJ)": 0.42, "ωB97M-V": 0.43}, {"member": "Ru(cymene)(chd) [(1,3-cyclohexadiene)(p-cymene)ruthenium]", "note": "Ru(cymene)(chd·H)* + H₂ → RuH(cymene)* + chd·H₂. Its saddle is very loose, or another motion's. The fragment is taken as given. By r²SCAN+rVV10 at 250 °C and 10 Pa it forms at 10^-8.8 s⁻¹ for each site, and falls back at 10^4.8 s⁻¹.", "r²SCAN+rVV10": 0.66, "rev-vdW-DF2": 0.69, "optB88-vdW": 0.66, "HSE06-D3(BJ)": 0.56, "ωB97M-V": 0.66}, {"member": "Ru(dmbd)(CO)₃ [tricarbonyl(2,3-dimethylbutadiene)ruthenium]", "note": "Ru(dmbd)(CO)₂* + H₂ → Ru(dmbd)(CO)₂(H₂), which leaves the face. Its saddle is very loose, or another motion's. The fragment is taken as given. By r²SCAN+rVV10 at 250 °C and 10 Pa it forms at 10^-9.9 s⁻¹ for each site.", "r²SCAN+rVV10": 0.47, "rev-vdW-DF2": 0.45, "optB88-vdW": 0.48, "HSE06-D3(BJ)": 0.46, "ωB97M-V": 0.48}, {"member": "Ru(dmpd)₂ [bis(2,4-dimethylpentadienyl)ruthenium]", "note": "Ru(dmpd)* + H₂ → RuH* + Hdmpd. The total spin changes on its way, and that crossing wasn't calculated. The bound molecule, or a like form of it, lies on its path, past a saddle at +0.13 eV in r²SCAN+rVV10. That saddle counts in the rate from the gas and in desorption, though another way in might be lower. The top that is given is the highest after it, and its vibrations are estimated. In r²SCAN+rVV10 its products lie 2.69 eV above that top, which can matter more to its rate. The fragment is taken as given. By r²SCAN+rVV10 at 250 °C and 10 Pa it forms at 10^-3.5 s⁻¹ for each site. That first reaction has doubts of its own.", "r²SCAN+rVV10": 0.29, "rev-vdW-DF2": 0.25, "optB88-vdW": 0.27, "HSE06-D3(BJ)": 0.28, "ωB97M-V": 0.39}, {"member": "Ru(tmm)(CO)₃ [tricarbonyl(trimethylenemethane)ruthenium]", "note": "Ru(CO)₃(tmm·H)* + H₂ → Ru(CO)₂(tmm·H)(H₂)* + CO. Another proposed path, which might be lower, came to nothing in DFT. D3's coefficients for Ru switch near these structures, by a step of about 0.10 eV for each such atom, so HSE06-D3(BJ)'s values are less sure. The fragment is taken as given. By r²SCAN+rVV10 at 250 °C and 10 Pa it forms at 10^-8.6 s⁻¹ for each site, and falls back at 10^-2.4 s⁻¹.", "r²SCAN+rVV10": 1.19, "rev-vdW-DF2": 1.16, "optB88-vdW": 1.1, "HSE06-D3(BJ)": 1.06, "ωB97M-V": 0.95}, {"member": "RuCpEt(CO)₂ [dicarbonyl(cyclopentadienyl)(ethyl)ruthenium]", "note": "Ru(C₅H₅)(CO)₂* + H₂ → RuH(C₅H₅)(CO)₂* + H*, with that H on an atom that held the fragment. At its path's end the fragment's metal has lost its last bond to the face, which the equation doesn't show. D3's coefficients for Ru switch near these structures, by a step of about 0.10 eV for each such atom, so HSE06-D3(BJ)'s values are less sure. The fragment is taken as given. By r²SCAN+rVV10 at 250 °C and 10 Pa it forms at 10^-7.2 s⁻¹ for each site.", "r²SCAN+rVV10": 1.45, "rev-vdW-DF2": 1.42, "optB88-vdW": 1.44, "HSE06-D3(BJ)": 1.48, "ωB97M-V": 1.46}, {"member": "RuCp₂ [bis(cyclopentadienyl)ruthenium]", "note": "Ru(C₅H₅)* + H₂ → RuH(C₅H₅)* + H*, with that H on an atom that held the fragment. Its saddle is DFT's version of a proposed path's top, and wasn't joined to the reactants and the product, so a higher one may lie on the way. The fragment is taken as given. By r²SCAN+rVV10 at 250 °C and 10 Pa it forms at 10^-14.7 s⁻¹ for each site.", "r²SCAN+rVV10": 0.99, "rev-vdW-DF2": 1.05, "optB88-vdW": 1.06, "HSE06-D3(BJ)": 1.03, "ωB97M-V": 1.0}]}, {"quantity": "the fastest reaction's effective free-energy barrier G at 250 °C and 10 Pa, in eV, such that its rate for a site is (kT/h) exp(−G/kT)", "methods_and_checks": ["Plane-wave PAW DFT on slabs in the DFT code. Learned potentials proposed the structures, r²SCAN+rVV10 converged them, and any other method is a single point on those. Energies have no zero-point terms. The fastest of the searched reactions is taken for each member, by transition-state theory at 250 °C and 10 Pa, so its sort can change along the series. No rate can exceed the gas's collisions with a site. A star marks what is bound to the surface, and an amorphous face is one small patch, whose sites may not be typical. A product can fall back until its by-product leaves, or until a further step uses it up, which is assumed to take a second. An H atom that splits off an arriving molecule on a metal is assumed not to return. This method's transition states missed our check against measurements: r²SCAN+rVV10 put 18 of 19, mostly of small molecules on silicon and metals, lower against the gas than experiments do, and was off by 0.38 eV on average (76% of their mean size, or 3.7 decades in a rate at 250 °C), and rev-vdW-DF2 by 0.30 eV (59%). A second check judged r²SCAN+rVV10's mean errors by pass marks that we fixed beforehand. Its measurements are mostly of small molecules, and its desorptions mostly of weakly bound ones, near 200 K. The 55 free-energy barriers to desorption from metals were 22% off, mostly too high, which passes, but is no better than guessing one value for all (rev-vdW-DF2 was 30% off, mostly too low, and misses). Without Au and Ag r²SCAN+rVV10's error is 32%, which would miss. The 31 on bare oxides and graphite were 18% off, which passes (rev-vdW-DF2 was 29% off, and misses). The 20 prefactors of desorption were 1.5 decades off, mostly too high, which only just passes, but is no better than guessing one value for all. The 16 free-energy barriers to a first reaction on metals were 26% off, mostly too low, which misses (rev-vdW-DF2 was 26% off, mostly too low, and misses). The 14 free-energy barriers to a layer's decomposition on metals were 51% off, mostly too high, which misses, and is no better than guessing one value for all (rev-vdW-DF2 was 50% off, and misses). The worst was four times too high, in a perfect layer that left its fragments no free site, and 3 more layers gave no value. The 10 chances that a precursor reacts at a collision were 4.2 decades off, too high in 8, which misses, and is no better than guessing one value for all (rev-vdW-DF2 was 4.0 decades off, too high in 8, and misses). About half of those references are our estimates from the dose that saturates a face, whereas the calculation is for its best site. The 12 chances that H₂ or CH₄ reacts at a collision with a metal were 1.6 decades off, too high in 12, which passes (rev-vdW-DF2 was 1.0 decades off, too high in 10, and passes). The 43 full layers' densities were 27% off, which misses. On metals the outcome was right for 42 of 43 molecules that react on heating, and 18 of 27 that leave whole, which misses. Another 5 of its slowest cases hadn't ended. No rate was checked for a precursor of Mo, Ru or Hf, on a native oxide, or for any precursor on a layer. These are calculated steps on ideal slabs, and no forecast of whether or where a film grows, even where the methods agree. A rule that we built on such steps called 22 of 50 published cases of selective deposition rightly (44%), where always saying “no selectivity” gets 25."], "members": [{"member": "Mo(CO)₆ [hexacarbonylmolybdenum]", "note": "Mo(CO)₅* + H₂ → Mo(CO)₅(H₂), which leaves the face. Its saddle is very loose, or another motion's. In r²SCAN+rVV10 that rate is 10^-1.4 s⁻¹. The fragment is taken as given. By r²SCAN+rVV10 at 250 °C and 10 Pa it forms at 10^-8.9 s⁻¹ for each site.", "r²SCAN+rVV10": 1.5, "rev-vdW-DF2": 1.49, "optB88-vdW": 1.49, "HSE06-D3(BJ)": 1.5, "ωB97M-V": 1.44}, {"member": "Mo(C₆H₆)₂ [bis(benzene)molybdenum]", "note": "Mo(C₆H₆)(C₆H₆·H)* + H₂ → Mo(C₆H₆·H)(H₂)* + C₆H₆, with the co-reactant's H–H bond parted. Its saddle is very loose, or another motion's. In r²SCAN+rVV10 that rate is 10^-4.0 s⁻¹. The fragment is taken as given. By r²SCAN+rVV10 at 250 °C and 10 Pa it forms at 10^-9.2 s⁻¹ for each site, and falls back at 10^2.9 s⁻¹.", "r²SCAN+rVV10": 1.77, "rev-vdW-DF2": 1.88, "optB88-vdW": 1.74, "HSE06-D3(BJ)": 1.68}, {"member": "Mo(MeCp)(CO)₂(NO) [dicarbonyl(methylcyclopentadienyl)(nitrosyl)molybdenum]", "note": "Mo(CO)₂(NO)* + H₂ → Mo(CO)(NO)(H₂)* + CO. A stretch of its way has no located saddle, and a higher one may lie there. Its saddle is very loose, or another motion's. In r²SCAN+rVV10 that rate is 10^-7.4 s⁻¹. D3's coefficients for Mo switch near these structures, by a step of about 0.11 eV for each such atom, so HSE06-D3(BJ)'s values are less sure. The fragment is taken as given. By r²SCAN+rVV10 at 250 °C and 10 Pa it forms at 10^-8.6 s⁻¹ for each site. That first reaction has doubts of its own.", "r²SCAN+rVV10": 2.12, "rev-vdW-DF2": 2.18, "optB88-vdW": 2.15, "HSE06-D3(BJ)": 1.97, "ωB97M-V": 1.71}, {"member": "Mo(NtBu)₂(NMe₂)₂ [bis(tert-butylimido)bis(dimethylamido)molybdenum]", "note": "Mo(NtBu)₂(NMe₂)* + H₂ → MoH(NtBu)₂* + HNMe₂. In r²SCAN+rVV10 that rate is 10^-10.9 s⁻¹. D3's coefficients for Mo switch near these structures, by a step of about 0.11 eV for each such atom, so HSE06-D3(BJ)'s values are less sure. The fragment is taken as given. By r²SCAN+rVV10 at 250 °C and 10 Pa it forms at 10^3.8 s⁻¹ for each site. That first reaction has doubts of its own.", "r²SCAN+rVV10": 2.49, "rev-vdW-DF2": 2.54, "optB88-vdW": 2.57, "HSE06-D3(BJ)": 2.5, "ωB97M-V": 2.61}, {"member": "Mo(PhEt)₂ [bis(ethylbenzene)molybdenum]", "note": "Mo(PhEt)(PhEt·H)* + H₂ → MoH(PhEt)* + PhEt·H₂. Another proposed path, which might be lower, came to nothing in DFT. Bonds changed as its surface was relaxed, so that may differ from its description. In r²SCAN+rVV10 that rate is 10^-6.3 s⁻¹. The fragment is taken as given. By r²SCAN+rVV10 at 250 °C and 10 Pa it forms at 10^-8.2 s⁻¹ for each site, and falls back at 10^4.6 s⁻¹.", "r²SCAN+rVV10": 2.01, "rev-vdW-DF2": 2.07, "optB88-vdW": 1.98, "HSE06-D3(BJ)": 2.01, "ωB97M-V": 2.32}, {"member": "Mo(cht)(CO)₃ [tricarbonyl(cycloheptatriene)molybdenum]", "note": "Mo(cht)(CO)₂* + H₂ → Mo(cht)(CO)₂(H₂), which leaves the face. In r²SCAN+rVV10 its products lie 0.21 eV above that top, which can matter more to its rate. In r²SCAN+rVV10 that rate is 10^-2.4 s⁻¹. D3's coefficients for Mo switch near these structures, by a step of about 0.10 eV for each such atom, so HSE06-D3(BJ)'s values are less sure. The fragment is taken as given. By r²SCAN+rVV10 at 250 °C and 10 Pa it forms at 10^-8.5 s⁻¹ for each site. That first reaction has doubts of its own.", "r²SCAN+rVV10": 1.61, "rev-vdW-DF2": 1.62, "optB88-vdW": 1.61, "HSE06-D3(BJ)": 1.6, "ωB97M-V": 1.6}, {"member": "MoCl₅ [molybdenum pentachloride]", "note": "MoCl₄* + H₂ → MoHCl₃* + HCl. In r²SCAN+rVV10 that rate is 10^-7.4 s⁻¹. The fragment is taken as given. By r²SCAN+rVV10 at 250 °C and 10 Pa it forms at 10^1.8 s⁻¹ for each site. That first reaction has doubts of its own.", "r²SCAN+rVV10": 2.12, "rev-vdW-DF2": 2.18, "optB88-vdW": 2.22, "HSE06-D3(BJ)": 2.08}, {"member": "MoCp₂H₂ [bis(cyclopentadienyl)dihydridomolybdenum]", "note": "MoH(C₅H₅)₂* + H₂ → MoH₂(C₅H₅)₂* + H*, with that H on an atom that held the fragment, and then MoC₁₀H₁₂ leaves to the gas. Its by-product was taken away and the rest relaxed. A short scan of any bond that held it met nothing harder than the reaction itself, but no saddle was searched for, so the rate is an upper limit. In r²SCAN+rVV10 that rate is 10^-10.6 s⁻¹. The fragment is taken as given. By r²SCAN+rVV10 at 250 °C and 10 Pa it forms at 10^-8.7 s⁻¹ for each site.", "r²SCAN+rVV10": 2.45, "rev-vdW-DF2": 2.34, "optB88-vdW": 2.38, "HSE06-D3(BJ)": 2.42, "ωB97M-V": 2.56}, {"member": "MoO₂Br₂ [dibromodioxomolybdenum]", "note": "MoO₂Br* + H₂ → MoHO₂* + HBr. In r²SCAN+rVV10 that rate is 10^-10.7 s⁻¹. The fragment is taken as given. By r²SCAN+rVV10 at 250 °C and 10 Pa it forms at 10^-1.7 s⁻¹ for each site.", "r²SCAN+rVV10": 2.46, "rev-vdW-DF2": 2.53, "optB88-vdW": 2.57, "HSE06-D3(BJ)": 2.42, "ωB97M-V": 2.55}, {"member": "Ru(EtCp)(NC₄H₄) [(ethylcyclopentadienyl)(pyrrolyl)ruthenium]", "note": "Ru(EtCp)* + H₂ → RuH(EtCp)* + H*, with that H on an atom that held the fragment. No value is given, since a reaction is crossed far faster than any lasts, so that the rate would rest on what happens next. The fragment is taken as given. By r²SCAN+rVV10 at 250 °C and 10 Pa it forms at 10^-5.4 s⁻¹ for each site."}, {"member": "Ru(EtCp)(dmpd) [(2,4-dimethylpentadienyl)(ethylcyclopentadienyl)ruthenium]", "note": "Ru(EtCp)* + H₂ → RuH(EtCp)* + H*, with that H on an atom that held the fragment. No value is given, since a reaction is crossed far faster than any lasts, so that the rate would rest on what happens next. The fragment is taken as given. By r²SCAN+rVV10 at 250 °C and 10 Pa it forms at 10^-6.3 s⁻¹ for each site. That first reaction has doubts of its own."}, {"member": "Ru(EtCp)₂ [bis(ethylcyclopentadienyl)ruthenium]", "note": "Ru(EtCp)* + H₂ → RuH(EtCp)* + H*, with that H on an atom that held the fragment. No value is given, since a reaction is crossed far faster than any lasts, so that the rate would rest on what happens next. The face has rearranged under the bound molecule, in that 1 of its Ru–N bonds parted. The binding includes that, and no barrier to it was searched for. The fragment is taken as given. By r²SCAN+rVV10 at 250 °C and 10 Pa it forms at 10^-14.3 s⁻¹ for each site. That first reaction has doubts of its own."}, {"member": "Ru(acac)₂(CO)₂ [bis(acetylacetonato)dicarbonylruthenium]", "note": "Ru(acac)(CO)₂* + H₂ → RuH(CO)₂* + Hacac. In r²SCAN+rVV10 its products lie 0.34 eV above that top, which can matter more to its rate. In r²SCAN+rVV10 that rate is 10^-2.1 s⁻¹. The fragment is taken as given. By r²SCAN+rVV10 at 250 °C and 10 Pa it forms at 10^-6.0 s⁻¹ for each site. That first reaction has doubts of its own.", "r²SCAN+rVV10": 1.57, "rev-vdW-DF2": 1.57, "optB88-vdW": 1.63, "HSE06-D3(BJ)": 1.43, "ωB97M-V": 1.68}, {"member": "Ru(chd)(CO)₃ [tricarbonyl(1,3-cyclohexadiene)ruthenium]", "note": "Ru(chd)(CO)₂* + H₂ → Ru(chd)(CO)₂(H₂), which leaves the face. In r²SCAN+rVV10 that rate is 10^0.4 s⁻¹. The fragment is taken as given. By r²SCAN+rVV10 at 250 °C and 10 Pa it forms at 10^-9.7 s⁻¹ for each site.", "r²SCAN+rVV10": 1.31, "rev-vdW-DF2": 1.32, "optB88-vdW": 1.3, "HSE06-D3(BJ)": 1.3, "ωB97M-V": 1.3}, {"member": "Ru(cymene)(chd) [(1,3-cyclohexadiene)(p-cymene)ruthenium]", "note": "Ru(cymene)(chd·H)* + H₂ → RuH(cymene)* + chd·H₂. Its saddle is very loose, or another motion's. In r²SCAN+rVV10 that rate is 10^-1.0 s⁻¹. The fragment is taken as given. By r²SCAN+rVV10 at 250 °C and 10 Pa it forms at 10^-8.8 s⁻¹ for each site, and falls back at 10^4.8 s⁻¹.", "r²SCAN+rVV10": 1.46, "rev-vdW-DF2": 1.49, "optB88-vdW": 1.42, "HSE06-D3(BJ)": 1.34, "ωB97M-V": 1.44}, {"member": "Ru(dmbd)(CO)₃ [tricarbonyl(2,3-dimethylbutadiene)ruthenium]", "note": "Ru(dmbd)(CO)₂* + H₂ → Ru(dmbd)(CO)₂(H₂), which leaves the face. Its saddle is very loose, or another motion's. In r²SCAN+rVV10 that rate is 10^0.1 s⁻¹. The fragment is taken as given. By r²SCAN+rVV10 at 250 °C and 10 Pa it forms at 10^-9.9 s⁻¹ for each site.", "r²SCAN+rVV10": 1.34, "rev-vdW-DF2": 1.31, "optB88-vdW": 1.31, "HSE06-D3(BJ)": 1.3, "ωB97M-V": 1.32}, {"member": "Ru(dmpd)₂ [bis(2,4-dimethylpentadienyl)ruthenium]", "note": "Ru(dmpd)* + H₂ → RuH* + Hdmpd. The total spin changes on its way, and that crossing wasn't calculated. The bound molecule, or a like form of it, lies on its path, past a saddle at +0.13 eV in r²SCAN+rVV10. That saddle counts in the rate from the gas and in desorption, though another way in might be lower. The top that is given is the highest after it, and its vibrations are estimated. In r²SCAN+rVV10 its products lie 2.69 eV above that top, which can matter more to its rate. No value is given, since a reaction is crossed far faster than any lasts, so that the rate would rest on what happens next. The fragment is taken as given. By r²SCAN+rVV10 at 250 °C and 10 Pa it forms at 10^-3.5 s⁻¹ for each site. That first reaction has doubts of its own."}, {"member": "Ru(tmm)(CO)₃ [tricarbonyl(trimethylenemethane)ruthenium]", "note": "Ru(CO)₃(tmm·H)* + H₂ → Ru(CO)₂(tmm·H)(H₂)* + CO. Another proposed path, which might be lower, came to nothing in DFT. In r²SCAN+rVV10 that rate is 10^-5.5 s⁻¹. D3's coefficients for Ru switch near these structures, by a step of about 0.10 eV for each such atom, so HSE06-D3(BJ)'s values are less sure. The fragment is taken as given. By r²SCAN+rVV10 at 250 °C and 10 Pa it forms at 10^-8.6 s⁻¹ for each site, and falls back at 10^-2.4 s⁻¹.", "rev-vdW-DF2": 1.9, "optB88-vdW": 1.81, "HSE06-D3(BJ)": 1.78, "ωB97M-V": 1.68}, {"member": "RuCpEt(CO)₂ [dicarbonyl(cyclopentadienyl)(ethyl)ruthenium]", "note": "Ru(C₅H₅)(CO)₂* + H₂ → RuH(C₅H₅)(CO)₂* + H*, with that H on an atom that held the fragment. At its path's end the fragment's metal has lost its last bond to the face, which the equation doesn't show. In r²SCAN+rVV10 that rate is 10^-10.3 s⁻¹. D3's coefficients for Ru switch near these structures, by a step of about 0.10 eV for each such atom, so HSE06-D3(BJ)'s values are less sure. The fragment is taken as given. By r²SCAN+rVV10 at 250 °C and 10 Pa it forms at 10^-7.2 s⁻¹ for each site.", "r²SCAN+rVV10": 2.42, "rev-vdW-DF2": 2.39, "optB88-vdW": 2.38, "HSE06-D3(BJ)": 2.43, "ωB97M-V": 2.41}, {"member": "RuCp₂ [bis(cyclopentadienyl)ruthenium]", "note": "Ru(C₅H₅)* + H₂ → RuH(C₅H₅)* + H*, with that H on an atom that held the fragment. Its saddle is DFT's version of a proposed path's top, and wasn't joined to the reactants and the product, so a higher one may lie on the way. No value is given, since a reaction is crossed far faster than any lasts, so that the rate would rest on what happens next. The fragment is taken as given. By r²SCAN+rVV10 at 250 °C and 10 Pa it forms at 10^-14.7 s⁻¹ for each site."}]}]}